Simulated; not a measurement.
{"film": "amorphous In–Sb oxide (In:Sb = 5:1)", "defect": "one added H", "series": "Added H atoms in amorphous In–Sb oxide (In:Sb = 5:1), from site to site", "method": "Plane-wave PAW DFT in our DFT code, at the one k-point (¼, ¼, ¼) and at the film's own fixed lattice. r²SCAN found the structures, with the middle of a smooth cutoff at 330 eV in the searches and then at 540 eV. HSE06, DD-PBE0 and HISS are single points at those structures, at 510 eV. DD-PBE0 has 1/ε∞ = 0.25 of exact exchange, by the film's calculated ε∞, and HISS is a double range-separated hybrid. An even number of electrons was relaxed without spin, and then tested for a lower magnetic state in r²SCAN, but in the hybrids only at saddles with a narrow gap. \"HSE06, relaxed\" is no single point, but has each structure converged again in HSE06. At each charge DFT relaxed starting structures about the site, and for a full shell that stayed there a learned potential proposed more. The lowest form at the site was taken, which needn't be the lowest in the cell. Where hops were searched, it then settled, step by step, into any lower minimum that it reaches with its electrons kept, either over less than 0.2 eV or, if that minimum is no hop away, by a way no higher than its lowest hop. Values are for the settled form unless they say otherwise. H was searched throughout one sphere, of radius 3.5 Å about an O, so its forms lie at different places. At +1 it's a hydroxyl. At −1 it was searched as H⁻ on metal, and separately as a hydroxyl beside two electrons that metals trap within 4.2 Å of the H, and a level takes the lower of those in each method unless it says otherwise. That second search mostly began by drawing two metals together as the O between them made way, or by making room for a lone pair on any Sn, Sb or Ge. It had no learned potential, hops or settling, so how fast its form arises is unknown, and charge 0 wasn't started from it. A formation energy has the Fermi level at the conduction edge, counts O from ½O₂ and H from ½H₂ at rest, and has Kumagai and Oba's correction for a charge's images. A level (q/q′) is the Fermi level at which those charges tie. Levels are counted from the same method's conduction edge in the perfect cell, with its atoms at rest, so a negative one is in the gap and a positive one in the band. That edge is at Γ, from a 2×2×2 mesh. Electrons that spread over more than a quarter of the atoms are the band's, and give no value. Atoms' shares and charges, lengths and harmonic wavenumbers are r²SCAN's. A free energy adds the ideal gas and three modes for each atom that comes or goes, and no other change in the film's vibrations or edges. To see whether the glass itself had relaxed, each full shell's form was undone, with any missing O put back in the best of up to 25 holes. A form one hop away wasn't, and may include such a gain. It's the end of one of the lowest few hops, and others may end lower. A metal counts as bonded to O and to H within 2.65 and 2.45 Å for In and 2.55 and 2.25 Å for Sb. A bond to O is broken or made if it passes that by 0.15 Å on both sides. Coordinates are in Å from the O, the vacant site, the H or the middle of two H.", "film's_making": "The film is modelled by 6 cubic and periodic cells of 160 atoms, with no surface and no hydrogen of their own. They're fully oxidised (In at +3, Sb at +5), so no cation dopes them, and they have no carriers. A learned potential cooled each from a melt, at 30 K/ps from 1,900 to 700 K, at no pressure. Its cations began mixed at random, and cells so small can't show whether they would separate. 4 more of this film's cells were dropped for an O–O bond. r²SCAN relaxed the cells to zero pressure, though a cube keeps a shear stress, mostly of 1 to 2 GPa, and aged them: it put a vacancy (neutral, and +2) or a proton at each O, or a hydride beside each metal atom, relaxed, undid that and relaxed again, and kept forms that were over 0.04 eV lower with no O–O or metal–metal bond. A wider search can still find lower ones. A sputtered or ALD film isn't made so, and its structure may differ.", "known_errors": "A random sample of defects was repeated, across some tens of amorphous oxides of In or Sn with various other cations. At the same structures, 34 r²SCAN levels differed in VASP by 0.03 eV, and 70 formation energies by 0.05 (root mean squares; 2 and 4% of the gap). From each method's conduction edge, 136 levels lay on average 0.53 eV higher in r²SCAN than in the RPA with G₀W₀'s edge, and 0.38 higher in HSE06 (20 and 14% of G₀W₀'s gap). DD-PBE0's and HISS's differed from the RPA's by 2 and 4% of it (root mean squares), though their gaps are 19 and 23% wider. None of those was a one-electron level, or that of a hydroxyl's own search. At 16 sites in ten oxides with other cations than In, Ga and Zn, about 50% more starts were added to r²SCAN's search for a hydroxyl at −1. Fourteen kept their energy within 0.05 eV. One came out 0.09 eV higher, and one 0.74 lower, which lowers its level by about a third of r²SCAN's gap. The following tests are of the same methods in amorphous In–Ga–Zn oxides. At 34 sites r²SCAN's search was repeated with twice the effort and another seed. Of their 60 forms, 49 kept their energy within 0.05 eV. Seven came out lower, by up to 0.4 eV (about 30% of r²SCAN's gap), and four higher, by up to 0.75. Forms in five compositions were relaxed again in cells eight times as large, in r²SCAN at the lower cutoff and with no new search. Some bare vacancies then gave their electrons to the band, and fell by 0.4 to 1.5 eV (30% of r²SCAN's gap or more), so the small cell can hold forms that a film wouldn't. They were all three neutral ones whose filled level lay within 0.3 eV of the conduction edge, three of 13 from there to 0.7, and seven of nine at +1 within 0.6, but none of 13 deeper forms. With electrons kept at the defect, 39 levels moved by 0.05 eV (root mean square; 4% of that gap), and 81 formation energies by 0.06, but 20 others, in which more than five atoms move over 0.5 Å, by 0.18 (15%). Those tests were made before the hydroxyl was searched at −1. With about twice the starts its energy stayed within 0.05 eV at 17 of 24 sites, fell at six, by up to 0.3 eV (about 25% of r²SCAN's gap), and rose at one, by 0.4. A site then also starts from the whole cell's other minima, which lowered about one in eight, by a median of 0.3 eV and up to 1.2. Others may be missed by as much. In cells eight times as large, 20 forms with two electrons trapped beside one H were relaxed again too. Five of the nine whose filled level lay over r²SCAN's conduction edge or within 0.3 eV of it gave them to the band, but none of 11 deeper ones. With their electrons kept, their levels moved by 0.05 eV (root mean square; 3% of r²SCAN's gap). With the hydroxyl, 13 r²SCAN levels differed in VASP by 0.02 eV (2% of the gap), and 11 lay on average 0.57 eV over the RPA's, HSE06's 0.36 over, DD-PBE0's 0.04 under and HISS's 0.06 over (19, 12, 1 and 2% of G₀W₀'s gap). The correction for images puts its whole charge at the H, which by a model of two point charges lowers its level by about 0.02 eV.", "lab_check": "Nothing that this method gives for defects in this film has been checked against measurements. Against six measured amorphous oxides with Sn or Mg, HSE06's gaps were on average 31% too narrow, and HISS's and DD-PBE0's 12 and 15% off (root mean squares). What follows is of the same method in oxides of In, Ga and Zn alone. We found no measured thermodynamic level or formation energy of this defect in an amorphous film, so those and their trends with composition are unchecked. r²SCAN and HSE06 make H a shallow donor in crystalline ZnO, In₂O₃ and β-Ga₂O₃, as H or muonium is observed to be, while DD-PBE0 and HISS put its (+1/−1) level 0.3 eV under β-Ga₂O₃'s conduction edge. In dense amorphous InGaZnO₄ each method makes the lowest H⁺ stabler than the lowest H⁻ up to the conduction edge, in all eight cells, and in HSE06 no neutral atom was stable at any of 58 sites, as measured carriers and muons imply. A hydroxyl beside two trapped electrons, which was searched after that check, is stabler than the cell's lowest H⁺ at the edge in one of them in DD-PBE0 and HISS, and in none in r²SCAN or HSE06. With no bar set, H⁻'s filled level there (at the 50 or so sites where it stood out from the valence band) was on average 27% shallower in HSE06 than a measured state that grows with H but may be OH's, and 3 to 6% deeper in HISS and DD-PBE0. Five of hydrogen's harmonic wavenumbers in crystalline ZnO and In₂O₃ were 5.3% from measured ones in r²SCAN (root mean square, with the stretches' anharmonicity taken out), which just misses our bar of 5%. HSE06's gap of amorphous InGaZnO₄ is 21% under measured ones, and DD-PBE0's and HISS's are 8 to 9% over.", "cell": {"atoms": "In50 Sb10 O100", "side_Å": 12.8, "film's_density_g/cm³": 6.74}, "site": "cell 3, site 106, an O that was chosen at random, apart from its cell's others", "cell's_gap_eV": {"r²SCAN": 1.05}, "calculated_static_permittivity_in_the_correction": 16.4, "charges": [{"charge": "+1", "starting_structures": "58, of which 13 went to another place or bonding", "hydrogen_is": "a hydroxyl", "hydrogen": [{"nearest_O_Å": 0.989, "next_O_Å": 1.79, "between_those_O_Å": 2.78, "nearest_O's_metals": "Sb at 2.01 Å (6 O), In at 2.23 Å (6 O)", "Bader_charge_e": 0.61}], "from_the_chosen_site_Å": 3.53, "film's_change": {"furthest_move": "O by 0.53 Å", "move_over_0.5_Å": "1 O", "bonds_broken": "1 In–O", "bonds_made": "1 In–O"}, "atoms_within_3.5_Å_xyz": "H 0.00 0.00 0.00; O 0.59 -0.06 -0.79; O -1.07 0.09 1.44; Sb 0.42 1.50 -2.04; O -1.01 2.28 -1.03; In 0.61 -1.26 2.33; O 1.51 -2.27 0.58; O 2.18 -0.01 1.80; In 1.11 -2.09 -1.56; In -2.48 1.40 0.13; O -1.07 -2.46 -1.12; In -2.35 -1.77 0.51; In 2.00 1.92 1.18; O 0.08 2.73 1.53; O 1.80 2.40 -0.89; O -3.25 -0.29 -0.74; O -0.80 0.49 -3.22", "H's_wavenumbers_cm⁻¹": [3218, 1163, 812], "formation_energy_eV": {"r²SCAN": -1.45}, "of_which_the_images'_correction_in_r²SCAN_eV": 0.07}, {"charge": "0", "searched_without": "any start from the hydroxyl beside trapped electrons, which with one electron may be a form too, and the lowest", "starting_structures": "2, of which 2 gave electrons to the conduction band", "no_form": "r²SCAN found none here, and the hybrids weren't tried."}, {"charge": "−1", "searched_as": "H⁻ on metal", "starting_structures": "45, of which 2 went to another place or bonding and 24 gave electrons to the conduction band", "hydrogen_is": "H on metal", "hydrogen": [{"nearest_O_Å": 2.388, "its_metals": "Sb at 1.76 Å (5 O)", "Bader_charge_e": -0.43}], "from_the_chosen_site_Å": 2.78, "film's_change": {"furthest_move": "O by 0.42 Å"}, "atoms_within_3.5_Å_xyz": "H 0.00 0.00 0.00; Sb -0.91 0.79 -1.29; O -1.62 -1.07 -1.39; O 0.12 2.39 -0.72; O 0.94 -1.09 2.05; In 2.19 0.28 1.25; O 0.48 0.24 -2.57; O -2.30 1.37 0.02; O 0.33 1.53 2.25; In -1.91 -1.97 0.55; O 2.78 0.40 -0.72; O -1.79 -0.65 2.23; O 0.37 -2.93 -0.57; In 0.75 -1.81 -2.40; In -1.08 2.76 1.06; Sb -0.20 -0.10 3.32", "H's_wavenumbers_cm⁻¹": [1712, 953, 756], "highest_filled_Kohn–Sham_level_with_over_8%_on_H,_where_near_or_over_the_valence_edge_eV": {"r²SCAN": -0.82}, "formation_energy_eV": {"r²SCAN": 1.76}, "of_which_the_images'_correction_in_r²SCAN_eV": 0.09, "to_add_for_a_free_energy_eV": {"for its H, against 0.05 bar of H₂": {"100 °C": 0.33, "250 °C": 0.45}}}, {"charge": "−1", "searched_as": "a hydroxyl beside two trapped electrons", "starting_structures": "113, of which 12 went to another place or bonding, 76 gave electrons to the conduction band and 1 trapped their charge elsewhere in the film", "hydrogen_is": "a hydroxyl", "hydrogen": [{"nearest_O_Å": 0.998, "next_O_Å": 1.61, "between_those_O_Å": 2.6, "nearest_O's_metals": "In at 2.16 Å (6 O), In at 2.20 Å (7 O), Sb at 2.45 Å (5 O)", "Bader_charge_e": 0.61}], "from_the_chosen_site_Å": 2.81, "film's_change": {"furthest_move": "O by 2.05 Å", "move_over_0.5_Å": "8 O and 3 In", "bonds_broken": "6 In–O and 1 Sb–O", "bonds_made": "7 In–O and 1 Sb–O"}, "atoms_within_3.5_Å_xyz": "H 0.00 0.00 0.00; O 0.07 -0.73 0.68; O -0.33 1.02 -1.20; In 0.29 -2.27 -0.86; O 2.13 -0.47 -1.14; In -1.44 -0.05 2.06; In 0.80 2.50 -0.10; O -0.73 2.19 1.54; Sb 1.08 0.57 -2.56; O 2.02 1.56 1.32; O -1.96 -2.12 -0.54; Sb 2.07 -0.52 2.07; In -2.56 0.85 -1.31; O 0.40 -1.28 -2.79; O -2.93 0.66 0.80; O 0.46 0.03 3.13", "H's_wavenumbers_cm⁻¹": [3029, 1196, 940], "trapped_electrons'_Kohn–Sham_level_eV": {"r²SCAN": -0.68}, "formation_energy_eV": {"r²SCAN": 0.83}, "of_which_the_images'_correction_in_r²SCAN_eV": 0.04, "relaxed_at_+1,_in_r²SCAN_at_the_lower_cutoff": {"over_the_form_given_at_+1_eV": 1.73, "film's_furthest_atom_from_its_first_place_Å": 2.01}}], "level_(+1/−1)_from_the_conduction_edge_eV": {"r²SCAN": 1.14}, "that_level_with_each_form_at_−1_eV": {"searched as H⁻ on metal": {"r²SCAN": 1.61}, "searched as a hydroxyl beside two trapped electrons": {"r²SCAN": 1.14}}, "stable_charge_at_the_conduction_edge,_before_any_hop": {"r²SCAN": "+1"}, "those_methods_agree_on_it": true, "notes": ["At charge +1, it settled outside the places or the bonding that were searched, and the values are for where it went.", "HSE06's relaxation of the perfect film moved an atom by 0.5 Å, so its formation energies may include a change of the film's own.", "In the second form at −1, the film doesn't go back once the defect is undone, but in r²SCAN stays 1.12 eV over where it began."], "note_on_the_runs": "A run of rough relaxations has up to four, with the time of all and the steps of the longest.", "run_times": ["rough r²SCAN relaxations of a search, in our DFT code, 64 runs (160 to 161 atoms): 49 to 1,627 s each on 4 vCPUs (AMD EPYC, Intel Xeon).", "relaxations with a learned potential, and not DFT, 2 runs (161 atoms): 6 to 10 s each on one shared H100.", "r²SCAN relaxation and single point, in our DFT code, 6 runs (160 to 161 atoms): 155 to 603 s each on 8 vCPUs (AMD EPYC, Intel Xeon).", "single points in HSE06, DD-PBE0, HISS, with the search for lower states, in our DFT code, 4 runs (160 to 161 atoms): 607 to 1,018 s each on 16 vCPUs (AMD EPYC, Intel Xeon).", "HSE06 relaxation and single point, in our DFT code, 4 runs (160 to 161 atoms): 372 to 612 s each on 16 vCPUs (AMD EPYC, Intel Xeon).", "r²SCAN force constants by finite differences, in our DFT code, 3 runs (161 atoms): 274 to 434 s each on 8 vCPUs (AMD EPYC, Intel Xeon).", "the molecule H₂ in each method, in our DFT code (2 atoms): 65 s on one H200.", "single points in r²SCAN, HSE06, DD-PBE0, HISS, with the search for lower states, in our DFT code (160 atoms): 2,347 s on 32 vCPUs (AMD EPYC).", "single points in HSE06, with the search for lower states, in our DFT code (160 atoms): 37 s on one H100."]}